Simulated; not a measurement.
{"formula": "Y3Mg3Cu2Ga", "space_group": "P-62m", "property": "plasma frequency and Fermi velocity", "method": {"name": "r²SCAN", "program": "The DFT code and BoltzTraP2 26.3.1", "known_error": "In our tests on 28 metals, its plasma frequencies missed the measured ones by 13% in the median and were mostly too high, most of all in the magnets Fe and FeSn, at 1.7 and 2.6 times the measured."}, "notes": ["BoltzTraP2 interpolated the bands from 108 irreducible k-points. The sums over the Fermi surface are at 300 K, without spin–orbit coupling. The plasma frequency is Drude's, unscreened. All electrons are taken to have one mean free path λ, which isn't calculated. Correlations that make electrons heavier are left out."], "values": {"plasma_frequency_eV": 3.35, "rms_fermi_velocity_1e5_m_per_s": 3.76, "resistivity_times_mean_free_path_1e-16_ohm_m2": 18.3, "lowest_plasma_frequency_eV": 2.42, "highest_plasma_frequency_eV": 4.68, "resistivity_times_mean_free_path_along_best_axis_1e-16_ohm_m2": 10.0, "resistivity_times_mean_free_path_along_worst_axis_1e-16_ohm_m2": 31.1}, "structure": {"cell": {"a": 7.451, "c": 4.095}, "sites": [["Y", "3f", 0.4166, 0, 0], ["Mg", "3g", 0.7533, 0, 0.5], ["Cu", "2d", "1/3", "2/3", 0.5], ["Ga", "1a", 0, 0, 0]], "relaxed_in": "r²SCAN", "starting_structure": "a calculated one from the Open Quantum Materials Database"}, "ground_state": {"method": "r²SCAN", "program": "dft", "energy_above_hull_meV_per_atom": 61, "magnetic_order": "none"}, "notes_on_the_results": {"notes": ["The plasma frequency is 2.42 eV in the ab plane and 4.68 along c, with a root mean square of 3.35. On their own k-mesh, these sums have 0.66 states per eV and atom at the Fermi level.", "The resistivity times λ is 31.1 × 10⁻¹⁶ Ω m² in the ab plane and 10.0 along c, with a harmonic mean of 18.3."]}, "run_times": {"this_property": ["r²SCAN single point with band energies, 2 runs (9 atoms, 270 k-points): 21 s (bands at 48 k-points) and 32 s (bands at 108 k-points) on 4 vCPUs (AMD EPYC).", "r²SCAN single point with band energies (9 atoms, 270 k-points, bands at 320 k-points): 19 s on 16 vCPUs (AMD EPYC).", "BoltzTraP2, band interpolation and Boltzmann transport, 2 runs (9 atoms): 3 s (8 bands, 108 irreducible k-points) and 4 s (6 bands, 48 irreducible k-points) on 4 vCPUs (AMD EPYC).", "Together these used 9.1 vCPU-minutes."]}}